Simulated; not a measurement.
{"formula": "Fr2RuCl6", "space_group": "Fm-3m", "property": "magnetocrystalline anisotropy and orbital moments", "method": {"name": "r²SCAN with spin–orbit coupling, by second variation with a local stand-in for r²SCAN's exchange–correlation kernel in the spins' response", "program": "dft", "known_error": "Our tests hardly cover such a crystal, and so don't give its error."}, "notes": ["These values belong to the calculated collinear order, which may well not be the real one, and another order would have others.", "With 4d and 5d ions we have set three insulators against measurements, whose sizes are uncertain by a factor of two or three. For SrRu₂O₆ and NaOsO₃ r²SCAN gave the measured easy axis, but a smaller size, by up to about five times, or fifteen with canting left out. For (NH₄)₂ReF₆, with rubidium standing in for its ammonium, it gave about twice the size that a powder's susceptibility suggests, and the other sign.", "The finest k-mesh has 512 points, with 152 empty bands and a smearing of 0.05 eV.", "By its cubic symmetry the crystal has no anisotropy of second order.", "The remaining notes are on the crystal's structure and ground state.", "Nearly all the compounds of Fr from which the hull is built are copies of like elements' compounds, so a missing competing phase is likelier than usual.", "Without a U, the gap in r²SCAN+rVV10 of a compound with moments on an open d shell can be several times too narrow.", "r²SCAN+rVV10 can choose the wrong magnetic order, or give one to a crystal that really has none."], "caution": "Some of these results are doubtful; see the notes after them.", "values": {"anisotropy_constant_MJ_per_m3": null}, "structure": {"cell": {"a": 10.28}, "sites": [["Fr", "8c", 0.25, 0.25, 0.25], ["Ru", "4a", 0, 0, 0], ["Cl", "24e", 0.228, 0, 0]], "relaxed_in": "r²SCAN+rVV10", "starting_structure": "a guess, made by putting other elements into another crystal's structure, with its cell estimated from like compounds, by learned potentials and a fit to DFT's volumes"}, "ground_state": {"method": "r²SCAN+rVV10", "program": "dft", "energy_above_hull_meV_per_atom": 0, "magnetic_order": "ferromagnetic", "kind_of_order_is_decided_in_this_method": false}, "notes_on_the_results": {"notes": ["The cell in which it was calculated lacks the crystal's cubic symmetry, so the constant below is only that cell's error, and isn't given as a value.", "These values may be far off, even in sign, since it is an insulator whose Ru has 3 of one spin's d orbitals, and 1 of the other's, over 80% full. In a 4d or 5d ion with four d electrons, spin–orbit coupling may really cancel the moment.", "Spin–orbit coupling is added to the collinear state by second variation. In r²SCAN the spin moments within atomic spheres are Ru 1.35, Cl 0.05 μB. The net spin moment gives μ₀M = 0.09 T. Without spin–orbit coupling, and on a rough k-mesh, the gap is about 0.5 eV.", "The spins come out lying in the plane at right angles to [1 −1 −1]. Along [1 −1 −1] they cost 3.51 meV per magnetic atom more, so K = −2.07 MJ/m³. The order has less symmetry than the crystal, and these directions are for one of its domains.", "In meV per magnetic atom, the energy along [110] less that along [1 −1 −1] is made of −3.51 from spin–orbit coupling in second variation and +0.00 from the dipolar fields of every atom's moment, an anion's too (without a sample's shape). Half the change in each element's spin–orbit energy is Fr +0.85, Ru −4.16, Cl −0.45. That splits what two elements cause together equally between them, and would add up to the first part if second order were exact.", "Orbital moments within atomic spheres, in second variation, with the spins along [1 −1 −1] and then along [110], and positive where parallel to the atom's spin: Ru 0.002 and 0.092; Cl 0.003 and 0.006 μB.", "The anisotropy field 2|K|/M would be 60.7 T, but no field, magnetic hardness or energy product is given as a value where μ₀M is under 0.2 T.", "The DFT code's own check of how the spins respond is poor here, so second variation may be far off a self-consistent result.", "The remaining notes are on the crystal's structure and ground state.", "The ground state leaves out spin–orbit coupling, which is strong on Ru, and can change or remove the moments, and with them the order and any gap."]}, "run_times": {"this_property": ["r²SCAN single point with force-theorem magnetic anisotropy (9 atoms, 4×4×4 k-mesh, spin-polarised): 2.0 min on 4 vCPUs (Intel Xeon).", "r²SCAN single point with force-theorem magnetic anisotropy (9 atoms, 4×4×4 k-mesh, 8×8×8 k-mesh for the non-self-consistent bands, spin-polarised): 85 s on 16 vCPUs (Intel Xeon).", "pymatgen, Ewald sums of magnetic dipoles: 1 s on 4 vCPUs (AMD EPYC).", "Together these used 31 vCPU-minutes."]}}